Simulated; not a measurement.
{"formula": "SrCo3B2", "space_group": "P6/mmm", "property": "orbital make-up of the electronic states", "method": {"name": "r²SCAN, with Löwdin's projections of the states", "program": "our DFT code", "known_error": "In our tests on 61 crystals, our DFT code and VASP agreed within 0.05 eV on a centre and 1 point on a share nine times in ten, but another choice of orbitals often changes a share by 10 to 60% of itself, and typically moves a centre by 0.1 eV, or by 0.3 for an early metal's d and 0.7 for a metal's p."}, "notes": ["Our DFT code projects the states on free atoms' orbitals, made orthogonal by Löwdin's method, and our own script averages over energy, so counts and shares are approximate.", "A shell's centre is the mean energy of the middle 80% of its filled states, over all its element's atoms, and its marks are the means around their 10% and 90% points. Its count includes its share of the bonds, so a formally empty shell has one too.", "Energies are from the Fermi level, and states are counted down to −12 eV, or −17 for B 2p. A shell may have gaps between its marks, so its centre is a mean and needn't be a level. Weight in a distant band can pull a mark far out, and the centre too.", "Densities of states are of both spins, and are converged to about 5%, except beside narrow peaks and in dips. Those at the Fermi level are averaged over about 0.1 eV, so beside a steep edge they take in its tail.", "The rest of the states lies in shells that aren't named, such as most elements' outer s, or in no orbital, as between the atoms. Most metals' empty p shells aren't projected on, so their neighbours' counts and shares take in part of that weight.", "The empty d shell of Sr is projected on for the shares, and not for the counts.", "The d shell of Sr is wide enough to take in part of the neighbours' states, so its weight at the Fermi level can be too high.", "The remaining notes are on the crystal's structure and ground state.", "r²SCAN puts the magnetic metals Cr, Fe and Co too low in energy beside many of their compounds, so one that has been made can seem unstable, most of all where that element is among its competing phases."], "values": {"filled_shells": {"Co 3d": {"electrons_per_atom": 7.9, "centre_eV": -1.95, "lower_mark_eV": -4.2, "upper_mark_eV": -0.8}, "B 2p": {"electrons_per_atom": 2.7, "centre_eV": -3.85, "lower_mark_eV": -6.4, "upper_mark_eV": -1.7}}, "states_at_the_fermi_level_per_eV_per_atom": 0.33, "mean_states_per_eV_per_atom_in_ranges_from_the_fermi_level": {"−1.5 to 0 eV": 1.29, "−0.3 to 0 eV": 0.26, "0 to 0.3 eV": 0.43, "0 to 1.5 eV": 0.48}, "shares_at_the_fermi_level_percent": {"Co 3d": 66, "B 2p": 16, "Sr 4d": 9, "the rest": 9}, "states_at_the_fermi_level_per_eV_per_atom_of_its_element": {"Sr 4d": 0.19, "Co 3d": 0.43, "B 2p": 0.15}}, "structure": {"cell": {"a": 5.285, "c": 2.758}, "sites": [["Sr", "1a", 0, 0, 0], ["Co", "3g", 0.5, 0, 0.5], ["B", "2c", "1/3", "2/3", 0]], "relaxed_in": "r²SCAN", "starting_structure": "a calculated one from the Alexandria database"}, "ground_state": {"method": "r²SCAN", "program": "our DFT code", "energy_above_hull_meV_per_atom": 188, "magnetic_order": "none"}, "notes_on_the_results": {"notes": ["Within 1.5 eV of the Fermi level the density of states, per eV and atom and averaged over about 0.1 eV, is highest (2.69) at −1.00 eV. It stays above half of that from −1.58 to −0.78 eV, which reaches beyond those 1.5 eV. Within 1.5 eV of the Fermi level it is lowest (0.25) at −0.15 eV."]}, "run_times": {"this_property": ["Our DFT code, r²SCAN single point with density of states, 2 runs (6 atoms, 832 k-points, 4,704-point k-mesh for the density of states): 34 to 47 s each on 4 vCPUs (Intel Xeon).", "Of these, the runs added for the analysis of the shells (methods run: r²SCAN) used 2.3 vCPU-minutes.", "Of these, the runs added for the analysis of the Fermi level (methods run: r²SCAN) used 3.1 vCPU-minutes.", "A calculation may also rest on runs that weren't added for it."]}}